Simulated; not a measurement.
{"formula": "Co2GaGe", "space_group": "P4/mmm", "property": "optical response and colour of a metal", "method": {"name": "r²SCAN", "program": "dft", "known_error": "In our tests on 21 metals, its reflectance near 633 nm missed the measured one by 4 percentage points in the median, but by 19 to 28 in copper, TiN and AuAl₂, and in an earlier test by 38 in VN."}, "notes": ["The spectrum is that of independent particles, without local fields or spin–orbit coupling. The free electrons' damping isn't calculated, but taken as 0.1 eV. The transitions between bands are smeared by 0.1 eV, and their lifetimes, which would smooth peaks and dips, are left out.", "A reflectance is a flat surface's at normal incidence, and the colour is that of its mirror reflection in daylight. They and ε are means over polarisations. The film is free-standing and has that mean ε, and the sunlight is AM1.5G. The sphere is far smaller than the wavelength, and a value for a range is a mean over photon energy. The dip is the lowest clear local minimum from 390 to 750 nm, and its place is only rough.", "These are the figures of the magnetic order that is given, and can change much with that order. The plasma energy and colour can be far off if the moments are false.", "The lowest plasmon is taken as the first energy at which ε₁ rises through zero with an ε₂ under 2, or under 5 if that zero is sharp. The strongest peak of energy loss can lie far higher. Over 8 eV ε₁ often grazes zero, so the plasmon can be many eV wide, and another zero could have counted. Its energy hasn't been tested against measurement.", "The remaining notes are on the crystal's structure and ground state.", "r²SCAN puts the magnetic metals Cr, Fe and Co too low in energy beside many of their compounds, so one that has been made can seem unstable, most of all where that element is among its competing phases.", "r²SCAN can give a metal moments that are too large, or that the real one lacks, and can choose the wrong order."], "values": {"unscreened_plasma_energy_of_free_electrons_eV": 5.59, "least_unscreened_plasma_energy_over_polarisations_eV": 5.34, "polarisation_of_plasmon_and_onset": "none, as they are those of the mean ε", "lowest_plasmon_eV": 20.16, "interband_onset_eV": null, "reflectance_percent": {"450 nm": 49, "550 nm": 48, "633 nm": 44, "650 nm": 44}, "permittivity_at_633_nm": {"ε1": 6.0, "ε2": 15}, "dip_in_reflectance": {"wavelength_nm": 720, "reflectance_percent": 42}, "interband_ε2": {"0.5 eV": 47, "0.75 eV": 18, "1 eV": 11, "1.25 eV": 10, "1.5 eV": 11, "2 eV": 15, "3 eV": 8.7, "5 eV": 13}, "colour_CIELAB": {"L*": 74, "a*": -1, "b*": -1, "C*": 1}, "sunlight_absorbed_by_an_opaque_piece_percent": 45, "daylight_through_a_10_nm_film_percent": 27, "width_of_hyperbolic_range_eV": 0.0, "absorption_of_a_small_sphere_in_water_um2_per_um3": {"400 to 700 nm": 17, "700 to 1350 nm": 9.2}, "mean_interband_ε2_from_800_to_2500_nm": 17}, "structure": {"cell": {"a": 2.869, "c": 5.744}, "sites": [["Co", "2g", 0, 0, 0.259], ["Ga", "1c", 0.5, 0.5, 0], ["Ge", "1d", 0.5, 0.5, 0.5]], "relaxed_in": "r²SCAN", "starting_structure": "a calculated one from the Alexandria database"}, "ground_state": {"method": "r²SCAN", "program": "dft", "energy_above_hull_meV_per_atom": 90, "magnetic_order": "ferromagnetic"}, "notes_on_the_results": {"notes": ["The free electrons' plasma energy is 5.59 eV (5.7 across c and 5.3 along c). The mean ε₁ first rises through zero at 1.50 eV, but with an ε₂ of 12 that is too damped to count as a plasmon. The lowest zero that is sharp, or has little loss, is the plasmon at 20.16 eV.", "Up to 8 eV, the mean ε₂ of the transitions between bands has local peaks of 17 at 2.2 eV and 23 at 6.0 eV. It is already over 1 at 0.3 eV, the lowest energy that is looked at, so no onset is given. A clear window, in which it stays under 1 just above the plasmon, is looked for only where the plasmon lies under 5 eV.", "Between 0.5 and 5 eV, a small sphere of it in water absorbs with its most prominent peak at 3.06 eV, where its cross-section for each volume is 34 μm² per μm³ and ε is −0.06 + 8.0i. The sphere's plasmon needs ε₁ near −3.5 and a small ε₂."]}, "run_times": {"this_property": ["r²SCAN single point with independent-particle optics (4 atoms, 4,096 k-points, 59 bands, k·p interpolation between the k-points, spin-polarised): 2.4 min on 4 vCPUs (AMD EPYC)."]}}